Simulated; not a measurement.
{"formula": "TaCrB3", "space_group": "Cmcm", "property": "altermagnetism and spin splitting", "method": {"name": "r²SCAN", "program": "dft", "known_error": "Its classing of a given order agreed with a second analysis for all 137 antiferromagnets in our tests, so it is as sure as the calculated order and structure."}, "notes": ["In the calculated order, spins are opposed in half of the Cr–Cr pairs at 2.77 Å and in all at 3.02 Å. The real crystal's pattern can be another.", "The values leave out spin–orbit coupling.", "The remaining notes are on the crystal's structure and ground state.", "r²SCAN puts the magnetic metals Cr, Fe and Co too low in energy beside many of their compounds, so one that has been made can seem unstable, most of all where that element is among its competing phases.", "A non-collinear magnetic order, of which none was calculated, may be lower.", "r²SCAN can give a metal moments that are too large, or that the real one lacks, and can choose the wrong order."], "values": {"is_altermagnet": false, "largest_spin_moment_within_a_sphere_μB": 1.62}, "structure": {"cell": {"a": 3.237, "b": 18.404, "c": 3.025}, "sites": [["Ta", "4c", 0, 0.0736, 0.25], ["Cr", "4c", 0, 0.795, 0.25], ["B", "4c", 0, 0.3755, 0.25], ["B", "4c", 0, 0.4755, 0.25], ["B", "4c", 0, 0.6758, 0.25]], "relaxed_in": "r²SCAN", "starting_structure": "a calculated one from the Alexandria database"}, "ground_state": {"method": "r²SCAN", "program": "dft", "energy_above_hull_meV_per_atom": 13, "magnetic_order": "antiferromagnetic"}, "notes_on_the_results": {"notes": ["It isn't an altermagnet, since a translation takes one spin's atoms to the other's, which makes the two spins' bands the same at every k-point. None of the orders that were searched is one."]}}